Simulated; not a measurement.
{"formula": "Ag2BeGeS4", "space_group": "I-4", "property": "surface energy and band edges", "of": {"face": "(1 0 3)", "terminations": ["half a plane of S, with Ge at 0.56 Å beneath it as cut", "half a plane of S, with Ag at 0.15 Å beneath it as cut"]}, "method": {"name": "r²SCAN on a slab", "program": "dft"}, "notes": ["The cut leaves half of one plane on each side, and a face that ends in a whole plane can have very different values.", "The cut breaks 5.4 Ag–S (2.55 to 2.56 Å), 2.7 Be–S (2.12 Å) and 2.7 Ge–S (2.23 Å) bonds per nm², for the two new faces together.", "The slab's two sides differ, so its energy and stress are their means, and any pair of numbers is in the order of the terminations.", "The slab is bare and stoichiometric. A learned potential (PET-OMat) chose its cut.", "The remaining notes are on the crystal's structure and ground state.", "r²SCAN puts Cu's and Ag's filled d levels too high, so such a compound's gap is typically 0.6 to 1.1 eV too narrow, and can close."], "caution": "Some of these results are doubtful; see the notes after them.", "values": {"mean_surface_energy_J_per_m2": null, "ionisation_energy_eV": null, "electron_affinity_eV": null}, "structure": {"cell": {"a": 5.67, "c": 9.837}, "sites": [["Ag", "2a", 0, 0, 0], ["Ag", "2c", 0, 0.5, 0.25], ["Be", "2b", 0, 0, 0.5], ["Ge", "2d", 0, 0.5, 0.75], ["S", "8g", 0.194, 0.2426, 0.6193]], "relaxed_in": "r²SCAN", "starting_structure": "a calculated one, made by putting other elements into a structure from the Materials Project or the Crystallography Open Database and relaxing it with the learned potential PET-OMat", "slab": {"atoms": 96, "thickness_A": 17.0, "surface_cell": {"a": 10.23, "b": 11.34, "gamma": 73.9}}}, "ground_state": {"method": "r²SCAN", "program": "dft", "energy_above_hull_meV_per_atom": 0, "magnetic_order": "none"}, "notes_on_the_results": {"notes": ["As cut, the slab has an electric field inside, from a polar cut or from charge that passes between its sides, and it wasn't relaxed. Another termination of this face needn't have one. Such a field tilts a slab's levels, and makes its energy depend on its thickness. So its figures are unreliable, and none is given as a value."], "on_the_method": {"known_error": "None applies, since it gives no value."}}, "run_times": {"this_property": ["The learned potential PET-OMat, first guess at the structure, which DFT may not use (8 atoms): 11 s on 4 vCPUs (Intel Xeon).", "The learned potential PET-OMat, screening and relaxations of candidate slabs, 4 runs (at most 128 atoms): from 72 s (1 face) to 6.8 min (14 faces) on 16 vCPUs (AMD EPYC), summing to 11 min.", "r²SCAN single point, 21 runs: from 15 s (48 atoms, 6 k-points, cell with vacuum) to 5.3 min (96 atoms, 30 k-points, cell with vacuum) on 16 vCPUs (AMD EPYC), summing to 27 min.", "r²SCAN single point, 8 runs: from 8 s (8 atoms, 72 k-points) to 50 s (48 atoms, 4 k-points, cell with vacuum) on 4 vCPUs (AMD EPYC), summing to 2.3 min.", "r²SCAN relaxation in a fixed cell, 4 runs (cell with vacuum): from 30 s (48 atoms, 4 k-points, 6 steps) to 75 s (80 atoms, 6 k-points, 7 steps) on 16 vCPUs (AMD EPYC), summing to 3.2 min.", "r²SCAN single point with band energies, 2 runs (80 atoms, cell with vacuum): 1.9 min (9 k-points, bands at 14 k-points) and 2.9 min (8 k-points, bands at 22 k-points) on 16 vCPUs (AMD EPYC).", "r²SCAN single point with band energies (8 atoms, 4×4×4 k-mesh, bands at 1 k-point): 5 s on 4 vCPUs (AMD EPYC).", "HSE06 single point with band energies (8 atoms, 4×4×4 k-mesh, bands at 2 k-points): 21 s on 16 vCPUs (AMD EPYC).", "HSE06 single point, 2 runs (48 atoms, cell with vacuum): 19 min (6 k-points) and 25 min (4 k-points) on 16 vCPUs (AMD EPYC).", "Together these used 24 vCPU-hours.", "These runs were for 7 cuts of its faces together."]}}